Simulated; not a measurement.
{"formula": "NiRuF5", "space_group": "C2/c", "property": "refractive index and optical absorption", "method": {"name": "r²SCAN+U by independent particles, moved to HSE06's gap, without excitons, local fields, phonons or spin–orbit coupling", "program": "dft", "known_error": "We have no test on magnets, and in our tests on 54 other crystals with direct gaps over 1.2 eV, it missed the refractive index measured below the gap by 3% on average."}, "notes": ["The onsets share the error of HSE06's gap. In our tests on 44 magnetic insulators of 3d metals, HSE06 missed the measured gap, mostly an edge of absorption, by 0.7 eV on average, and was usually too wide.", "The remaining notes are on the crystal's structure and ground state.", "r²SCAN+U can choose the wrong magnetic order, or give one to a crystal that really has none."], "caution": "Some of these results are doubtful; see the notes after them.", "values": {"refractive_index_at_long_wavelengths": 1.64, "electronic_permittivity": 2.67, "refractive_index_at_589_nm": 1.67, "refractive_index_at_589_nm_by_polarisation": {"along b": 1.66, "at 11° from a": 1.66, "at 38° from c": 1.69}, "birefringence_at_long_wavelengths": 0.015, "birefringence_at_589_nm": 0.03, "abbe_number": null, "onset_of_direct_absorption_at_1_per_μm_eV": 3.39, "onset_above_band_gap_eV": 0.83, "onset_of_direct_absorption_at_10_per_μm_eV": 5.19, "direct_absorption_at_589_nm_per_μm": 0, "efficiency_of_an_ideal_solar_cell_0.5_μm_thick_by_direct_absorption_percent": 2.6}, "structure": {"cell": {"a": 7.83, "b": 6.932, "c": 7.922, "beta": 116.93}, "sites": [["Ni", "4e", 0, 0.0954, 0.25], ["Ru", "4c", 0.25, 0.25, 0], ["F", "4e", 0, 0.7916, 0.25], ["F", "8f", 0.1097, 0.2862, 0.15], ["F", "8f", 0.2105, 0.0317, 0.4992]], "relaxed_in": "r²SCAN+U (U = 2.4 eV on Ni)", "starting_structure": "a calculated one from the Alexandria database"}, "ground_state": {"method": "r²SCAN+U", "program": "dft", "energy_above_hull_meV_per_atom": 172, "magnetic_order": "antiferromagnetic", "kind_of_order_is_decided_in_this_method": false}, "notes_on_the_results": {"notes": ["Every transition is moved up by 1.81 eV, which makes the least direct gap 2.57 eV, as in HSE06. That is also its band gap, to within 0.02 eV.", "The transition across r²SCAN+U's least direct gap is forbidden or nearly so: its Kane energy 2|p|²/m is under 0.01 eV. No transition at that point up to 3.0 eV higher has a mean Kane energy of 1 eV.", "Direct absorption that is under 1 per μm, but can still matter in a thick piece, begins at the least direct gap of 2.57 eV.", "The polarisations' onsets lie close together: their spread, from where one reaches 1 per μm to where all do, is 0.02 eV.", "Up to 10 eV, the mean ε₂, smoothed, has 5 peaks, of which the lowest in energy and the most prominent are 0.66 at 3.7 eV, 0.61 at 5.7 eV, 1.1 at 6.6 eV and 3.4 at 9.7 eV.", "The mean index rises by 0.0320 from 656 to 486 nm, for an Abbe number of 20.9, which doesn't count, since the crystal absorbs at or near those wavelengths.", "Sunlight (AM1.5G) offers 5.5 mA/cm² above the band gap of 2.56 eV, of which a film 500 nm thick on a mirror, with no reflection at its front, absorbs 1.3. With only the radiative loss of a perfect absorber with that gap, a film's efficiency would be 2.6%. That is as uncertain as the absorption near the edge.", "The shift exceeds the gap that it corrects, so the strength of the absorption near the edge is uncertain. Where that absorption is strong, the index is uncertain too, even at long wavelengths. In a magnet one shift for all transitions is crude, and those within an ion's own shell, which colour many such crystals, are missing.", "The remaining notes are on the crystal's structure and ground state.", "The magnetic order is undecided, since the lowest states are too close to rank with confidence.", "The crystal has moments on Ru, which has no U, and in our tests on such compounds the gap in r²SCAN+U was typically a third of HSE06's.", "The ground state leaves out spin–orbit coupling, which is strong on Ru, and can change or remove the moments, and with them the order and any gap."]}, "run_times": {"this_property": ["HSE06 single point with band energies (28 atoms, 3×3×3 k-mesh, bands at 7 k-points, spin-polarised): 3.0 min on 16 vCPUs (AMD EPYC).", "r²SCAN+U single point with independent-particle optics, 2 runs (28 atoms, 96 k-points, spin-polarised): 2.3 min (1 k-point for the optics, 76 empty bands) and 83 min (123 empty bands) on 16 vCPUs (AMD EPYC).", "Together these used 24 vCPU-hours."]}}